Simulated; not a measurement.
{"formula": "MnS", "space_group": "Fm-3m", "property": "the elastic constants, and the bulk, shear and Young's moduli", "method": {"name": "small strains, starting from the crystal as relaxed in r²SCAN+D4", "program": "our DFT code", "run_in": "r²SCAN+D4", "as_run": ["Our DFT code strained the relaxed crystal, in r²SCAN+D4."], "in_general": "The cell is strained slightly along each independent direction, its atoms are relaxed, and the elastic constants are read from the stresses, in the ground state's own method and magnetic order. The moduli are Hill's means for a dense polycrystal at 0 K. They say how a perfect crystal gives at first, and nothing of when it yields or breaks. Our DFT code, VASP or ABINIT gives the forces and stresses, and our own scripts fit the constants to them. Outside our DFT code they also relax the atoms, and they correct VASP's stress for its cutoff."}, "notes": ["Our DFT code strained the relaxed crystal, in r²SCAN+D4."], "structure": {"cell": {"a": 5.144}, "sites": [["Mn", "4a", 0, 0, 0], ["S", "4b", 0.5, 0.5, 0.5]], "relaxed_in": "r²SCAN+D4", "starting_structure": "a measured one from the Crystallography Open Database"}, "values": {"bulk_modulus_in_GPa": 86, "shear_modulus_in_GPa": 49, "Young's_modulus_in_GPa": 124}, "notes_on_the_results": {"notes": ["Elastic constants in GPa (atoms relaxed under strains of about 1%, averaged over magnetic domains): C₁₁ = 157, C₁₂ = 50.4, C₄₄ = 46.6.", "A polycrystal, by Hill's mean: bulk modulus 86.1 GPa, shear modulus 49.3 GPa, Young's modulus 124 GPa, Poisson's ratio 0.26.", "A scan of these strained cells with the program dftd4 found no sharp step in D4."]}, "run_times": {"this_calculation": ["Our DFT code, r²SCAN+D4 relaxation in a fixed cell for the elastic constants, 5 runs (4 atoms, 256 k-points, spin-polarised, 1 step): 5 to 23 s each on 4 vCPUs, summing to 58 s.", "dftd4, D4 dispersion coefficients under strain (4 atoms): 1 s on 4 vCPUs (AMD EPYC).", "Together these used 3.9 vCPU-minutes."]}}